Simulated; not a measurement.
{"material": "amorphous SiO₂/largely crystalline HfO₂ with an oxide layer of 50% Be and 50% Y", "family": "dipole layers between amorphous silica and largely crystalline hafnia", "design": {"dopant": "Be", "codopant": "Y", "share": 50}, "added_cations_1e14_per_cm2": {"Be": 3.63, "Y": 3.63}, "method": "Learned potentials made this structure. NEP89 quenched the two films, and PET-MAD relaxed them, and then, with every mass set to 25 u, melted the middle of the stack at 5000 K, held it at 3200 K for 4.5 ps, cooled it to 1400 K in 9 ps and then to 100 K, and relaxed it. r²SCAN at 500 eV (PAW, Γ point, dipole correction) then relaxed it for up to 12 steps, towards 0.12 eV/Å. Atoms tagged 0 stayed where the potentials put them, and those tagged 2 moved as one body. The undoped stacks' and crystalline oxides' values were calculated beforehand in the DFT code, with the same PAW files. A threshold shift is the vacuum step of a blank, which is the same stack with a layer of HfO₂, less this stack's.", "check_against_measurements": "This method missed its check: for six elements, differences between mean shifts were 0.32 V off, where 0.25 was allowed and predicting no change gives 0.44. That supports a large change's direction, and not its size. The other quantities are unchecked. No measured shift was compared for Be. Measured with Y alone, in other stacks: −0.14 V for 0.1 nm of its oxide, and −0.22 V for 0.7 nm (Zheng et al., IEEE Transactions on Electron Devices, 2022).", "limits": "There is no silicon channel, gate metal or fixed charge, and the layer was put at the interface by hand. The potentials have no explicit long-range electrostatics. PET-MAD's energies favour large dipoles more than r²SCAN's do, so it probably exaggerates differences between layers. The slab's free faces can set its gap. The melt's height is fixed by an assumed volume for each oxide, which the added thickness mostly repeats.", "note": "This is one small glass. Its step scatters from glass to glass by 0.6 to 1.2 V, depending on the layer, so only the mean of many is a prediction. A state's shares are as the DFT code divides it among the atoms, and another division would give other shares.", "zero_of_the_shifts": "The blank only adds HfO₂ to HfO₂, which should shift nothing, yet its vacuum step lies 0.26 ± 0.05 V from that of the stack with no layer, for an unknown cause. So the zero of these shifts is unsure by about that much, and those from the blank were mostly more negative than the measured ones. This layer's mean shift is negative from the blank and positive from the stack with no layer, so the calculation doesn't show which way it moves a threshold.", "threshold_shift_of_all_cells_V": {"mean": -0.148, "standard_error": 0.07, "cells": 128, "mean_from_the_stack_with_no_layer": 0.117}, "r2SCAN": {"vacuum_step_hafnia_less_silica_eV": -0.478, "slab_gap_eV": 4.212, "highest_filled_state_shares": {"O": 0.95, "Si": 0.02, "Hf": 0.01, "Be": 0.02, "Y": 0.01}, "lowest_empty_state_shares": {"O": 0.61, "Si": 0.17, "Hf": 0.05, "Be": 0.01, "Y": 0.15}, "threshold_shift_V": -0.529, "largest_force_left_eV_per_angstrom": 0.108, "dopants": {"Be": {"effective_coordination_number": 3.22, "oxygen_bond_angstrom": 1.566, "share_of_its_oxygens_on_Si": 0.54, "share_of_its_oxygens_on_Hf": 0.46}, "Y": {"effective_coordination_number": 4.55, "oxygen_bond_angstrom": 2.231, "share_of_its_oxygens_on_Si": 0.65, "share_of_its_oxygens_on_Hf": 0.5}}, "Si_O_Si_bridges": 39, "oxygens_on_one_Si": 18, "O_O_bonds": 0}, "structure_from_the_learned_potentials": {"cell_angstrom": [10.5, 10.5, 29.0], "elements": "O Si O Si O O O O O O Si O Si O O O O Si O Si O O O Si O O Si O O O O Si Si Si O O Si O Si O O O O O O O Si Si Si O Si O Si Si O Si O O O O Si O Si Si O O O O O O Si O O Hf O O Hf Hf Hf Hf O Hf O O Hf O Hf Hf Hf Hf O Hf O O O Hf O O Hf Hf O O O O O O O O O O O Hf Hf O O O O O Hf O Hf Hf O Hf Hf O O O Hf O O O O O O O Hf O O O O O O O O Be O Be O Y Be Y O O Y O O Be O O O Y", "tags": "011100111010010010100100011001100000111000110001110100000111101111111011211212222112122221111221122112222122121211212221211211122221121111121211111111111111111111", "positions_angstrom": [[3.092, 1.121, 7.856], [1.09, 0.008, 13.923], [5.321, 6.02, 10.038], [6.822, 9.246, 11.397], [2.183, 6.984, 6.064], [3.866, 6.94, 8.105], [1.861, 2.197, 9.902], [9.974, 8.477, 9.84], [6.392, 0.237, 11.661], [9.058, 6.115, 8.774], [2.51, 9.828, 11.306], [5.565, 9.463, 7.697], [1.804, 0.98, 8.821], [0.183, 6.198, 10.846], [3.583, 2.873, 6.041], [0.832, 9.074, 6.703], [10.371, 3.9, 9.483], [8.568, 6.41, 7.263], [1.916, 10.163, 9.801], [7.041, 9.083, 8.259], [3.903, 4.361, 8.338], [1.258, 10.492, 12.218], [1.005, 6.893, 8.376], [4.42, 4.039, 6.824], [9.868, 6.897, 6.374], [2.448, 8.201, 11.488], [5.78, 1.677, 15.149], [9.535, 0.22, 5.695], [8.294, 2.97, 8.324], [2.499, 0.302, 14.662], [3.841, 10.489, 11.759], [8.001, 0.454, 6.227], [0.483, 0.132, 6.429], [3.167, 1.306, 6.25], [6.786, 10.088, 5.49], [8.024, 4.979, 6.64], [2.697, 6.618, 11.734], [8.184, 8.92, 12.234], [10.253, 8.346, 15.332], [7.524, 7.674, 7.505], [7.779, 2.079, 6.049], [0.487, 0.898, 7.876], [7.124, 8.961, 9.835], [8.608, 8.388, 15.333], [7.997, 10.326, 7.757], [5.934, 3.531, 7.031], [3.774, 6.914, 6.46], [8.9, 3.218, 9.768], [5.315, 4.634, 15.24], [10.479, 1.088, 14.321], [7.532, 3.424, 6.973], [0.362, 9.01, 13.944], [3.947, 5.738, 9.212], [5.308, 9.598, 6.1], [4.627, 8.132, 5.749], [0.841, 7.464, 6.852], [4.285, 0.281, 5.683], [8.009, 3.875, 10.871], [5.9, 8.664, 15.289], [9.751, 1.863, 10.543], [0.602, 2.925, 10.545], [4.343, 5.45, 5.996], [10.293, 6.943, 9.478], [5.548, 6.481, 11.571], [5.762, 8.096, 11.91], [0.822, 3.748, 11.906], [5.226, 0.639, 14.019], [2.75, 5.806, 10.313], [6.038, 3.222, 14.752], [1.712, 0.873, 5.618], [0.263, 5.285, 12.172], [7.062, 1.095, 15.942], [3.733, 3.093, 21.504], [7.105, 8.718, 16.879], [9.332, 5.294, 12.867], [8.934, 8.34, 23.458], [1.382, 8.583, 18.039], [10.23, 3.088, 23.086], [2.319, 8.341, 21.986], [4.982, 3.089, 23.088], [6.454, 10.089, 21.696], [6.815, 1.254, 18.058], [7.83, 8.411, 19.917], [8.983, 6.588, 21.501], [9.245, 9.857, 19.491], [8.933, 1.342, 23.458], [10.23, 6.588, 23.086], [10.232, 10.088, 23.087], [7.567, 1.339, 21.983], [4.071, 9.732, 15.663], [3.077, 9.692, 17.53], [4.241, 2.848, 19.478], [4.932, 4.944, 19.366], [8.982, 10.088, 21.501], [3.684, 8.342, 23.462], [3.753, 6.548, 19.405], [5.447, 5.089, 16.769], [3.684, 4.846, 23.462], [2.318, 4.842, 21.987], [1.336, 4.549, 18.234], [5.924, 5.858, 14.428], [0.875, 4.839, 23.509], [3.684, 1.342, 23.461], [8.934, 4.84, 23.459], [1.205, 6.591, 21.697], [0.53, 10.481, 18.871], [8.984, 3.089, 21.5], [6.127, 8.338, 23.506], [0.262, 9.406, 16.468], [6.456, 3.088, 21.698], [3.168, 8.115, 15.232], [4.982, 10.088, 23.087], [2.681, 2.636, 16.078], [10.168, 8.01, 18.967], [6.126, 1.339, 23.509], [8.584, 2.463, 17.601], [1.205, 3.089, 21.699], [1.205, 10.091, 21.698], [7.568, 4.839, 21.983], [2.683, 1.343, 19.718], [2.317, 1.34, 21.987], [8.623, 6.604, 19.246], [9.971, 5.141, 18.642], [7.567, 8.34, 21.983], [4.158, 9.87, 19.275], [2.387, 4.929, 19.921], [8.08, 1.278, 19.806], [3.733, 10.09, 21.503], [4.981, 6.588, 23.087], [6.454, 6.588, 21.696], [3.734, 6.592, 21.502], [7.557, 6.989, 17.641], [3.699, 4.294, 15.007], [0.876, 8.339, 23.51], [7.783, 4.819, 19.865], [5.273, 1.071, 19.552], [9.075, 3.271, 19.321], [4.988, 8.07, 19.307], [1.384, 4.254, 16.23], [0.876, 1.338, 23.51], [8.35, 10.164, 17.692], [6.126, 4.838, 23.508], [2.468, 8.427, 19.817], [2.304, 6.589, 17.806], [4.142, 6.266, 12.382], [5.752, 4.546, 18.102], [5.989, 3.039, 18.292], [1.355, 1.397, 18.717], [4.466, 1.568, 16.172], [9.804, 1.032, 16.396], [5.111, 0.402, 12.493], [7.181, 7.412, 13.887], [3.128, 3.335, 17.88], [5.65, 9.976, 17.613], [2.339, 6.139, 15.305], [1.615, 6.011, 12.858], [0.509, 2.813, 19.053], [8.088, 4.919, 11.963], [1.342, 1.55, 17.024], [6.94, 5.916, 12.087], [0.356, 6.918, 15.641], [9.762, 10.005, 11.192]]}, "structure_after_r2SCAN": {"cell_angstrom": [10.5, 10.5, 29.0], "elements": "O Si O Si O O O O O O Si O Si O O O O Si O Si O O O Si O O Si O O O O Si Si Si O O Si O Si O O O O O O O Si Si Si O Si O Si Si O Si O O O O Si O Si Si O O O O O O Si O O Hf O O Hf Hf Hf Hf O Hf O O Hf O Hf Hf Hf Hf O Hf O O O Hf O O Hf Hf O O O O O O O O O O O Hf Hf O O O O O Hf O Hf Hf O Hf Hf O O O Hf O O O O O O O Hf O O O O O O O O Be O Be O Y Be Y O O Y O O Be O O O Y", "tags": "011100111010010010100100011001100000111000110001110100000111101111111011211212222112122221111221122112222122121211212221211211122221121111121211111111111111111111", "positions_angstrom": [[3.092, 1.121, 7.856], [1.142, -0.298, 13.939], [5.334, 6.025, 10.0], [6.802, 9.253, 11.385], [2.183, 6.984, 6.064], [3.866, 6.94, 8.105], [1.86, 2.199, 9.897], [9.968, 8.478, 9.849], [6.359, 0.251, 11.565], [9.058, 6.115, 8.774], [2.519, 9.792, 11.281], [5.565, 9.463, 7.697], [1.804, 0.98, 8.821], [0.2, 6.195, 10.835], [3.583, 2.873, 6.041], [0.832, 9.074, 6.703], [10.374, 3.903, 9.472], [8.568, 6.41, 7.263], [1.916, 10.158, 9.787], [7.041, 9.083, 8.259], [3.903, 4.361, 8.338], [1.23, 10.307, 12.23], [1.005, 6.893, 8.376], [4.42, 4.039, 6.824], [9.868, 6.897, 6.374], [2.558, 8.163, 11.442], [5.874, 1.422, 15.132], [9.535, 0.22, 5.695], [8.294, 2.97, 8.324], [2.589, -0.083, 14.61], [3.802, 10.547, 11.728], [8.001, 0.454, 6.227], [0.483, 0.132, 6.429], [3.167, 1.306, 6.25], [6.786, 10.088, 5.49], [8.024, 4.979, 6.64], [2.756, 6.587, 11.733], [8.149, 8.942, 12.251], [10.334, 8.048, 15.347], [7.524, 7.674, 7.505], [7.779, 2.079, 6.049], [0.487, 0.898, 7.876], [7.158, 8.948, 9.831], [8.688, 8.127, 15.376], [7.997, 10.326, 7.757], [5.934, 3.531, 7.031], [3.774, 6.914, 6.46], [8.903, 3.222, 9.768], [5.431, 4.398, 15.155], [10.555, 0.782, 14.391], [7.532, 3.424, 6.973], [0.419, 8.708, 13.948], [3.947, 5.738, 9.212], [5.308, 9.598, 6.1], [4.627, 8.132, 5.749], [0.841, 7.464, 6.852], [4.285, 0.281, 5.683], [8.026, 3.877, 10.882], [5.989, 8.412, 15.34], [9.758, 1.87, 10.539], [0.606, 2.934, 10.538], [4.343, 5.45, 5.996], [10.292, 6.948, 9.48], [5.582, 6.506, 11.52], [5.716, 8.122, 11.856], [0.822, 3.755, 11.9], [5.335, 0.4, 13.984], [2.765, 5.766, 10.317], [6.142, 2.963, 14.731], [1.712, 0.873, 5.618], [0.285, 5.303, 12.171], [7.131, 0.842, 15.964], [3.882, 2.828, 21.528], [7.188, 8.444, 16.948], [9.35, 5.322, 12.861], [9.083, 8.075, 23.482], [1.513, 8.312, 18.061], [10.38, 2.824, 23.11], [2.468, 8.076, 22.01], [5.132, 2.824, 23.112], [6.603, 9.824, 21.72], [6.924, 1.02, 18.068], [7.958, 8.152, 19.94], [9.132, 6.323, 21.525], [9.355, 9.601, 19.511], [9.083, 1.077, 23.482], [10.38, 6.323, 23.11], [10.381, 9.823, 23.111], [7.717, 1.074, 22.007], [4.152, 9.47, 15.705], [3.177, 9.469, 17.574], [4.368, 2.622, 19.49], [5.069, 4.716, 19.322], [9.132, 9.823, 21.525], [3.834, 8.077, 23.486], [3.882, 6.306, 19.427], [5.521, 4.856, 16.69], [3.833, 4.581, 23.486], [2.467, 4.577, 22.011], [1.466, 4.311, 18.268], [6.096, 5.577, 14.312], [1.024, 4.574, 23.533], [3.833, 1.077, 23.485], [9.083, 4.576, 23.483], [1.355, 6.326, 21.722], [0.617, 10.258, 18.843], [9.134, 2.824, 21.524], [6.276, 8.073, 23.53], [0.38, 9.09, 16.48], [6.605, 2.824, 21.722], [3.264, 7.826, 15.366], [5.131, 9.823, 23.112], [2.812, 2.44, 16.091], [10.301, 7.758, 18.999], [6.276, 1.074, 23.533], [8.712, 2.187, 17.641], [1.354, 2.824, 21.723], [1.354, 9.826, 21.722], [7.718, 4.574, 22.007], [2.814, 1.087, 19.718], [2.467, 1.076, 22.011], [8.757, 6.338, 19.276], [10.106, 4.879, 18.679], [7.717, 8.075, 22.007], [4.277, 9.643, 19.308], [2.547, 4.649, 19.945], [8.204, 1.018, 19.832], [3.882, 9.825, 21.527], [5.131, 6.323, 23.111], [6.604, 6.324, 21.72], [3.883, 6.327, 21.526], [7.669, 6.713, 17.688], [3.808, 4.061, 14.918], [1.025, 8.074, 23.534], [7.924, 4.55, 19.894], [5.399, 0.851, 19.581], [9.219, 3.009, 19.35], [5.104, 7.828, 19.31], [1.508, 4.022, 16.265], [1.025, 1.074, 23.534], [8.446, 9.889, 17.711], [6.276, 4.573, 23.532], [2.593, 8.18, 19.842], [2.406, 6.336, 17.842], [4.207, 6.224, 12.364], [5.834, 4.306, 18.026], [6.077, 2.799, 18.226], [1.492, 1.146, 18.719], [4.543, 1.309, 16.135], [9.965, 0.744, 16.486], [5.105, 0.356, 12.451], [7.251, 7.282, 13.89], [3.268, 3.106, 17.884], [5.747, 9.737, 17.654], [2.425, 5.877, 15.322], [1.664, 5.988, 12.842], [0.65, 2.556, 19.059], [8.119, 4.952, 11.94], [1.514, 1.3, 17.016], [7.022, 6.013, 11.967], [0.418, 6.605, 15.619], [9.724, 10.004, 11.207]]}, "run_times": ["melt and quench of 2 cells with the learned potential PET-MAD, 64 runs (162 atoms): 2,547 to 5,842 s each on 4 vCPUs (AMD EPYC, Intel Xeon).", "r²SCAN relaxation, 128 runs (162 atoms): 96 to 943 s each on 16 vCPUs (AMD EPYC, Intel Xeon).", "HSE06 single point, 4 runs (162 atoms): 410 to 901 s each on 16 vCPUs (AMD EPYC, Intel Xeon)."]}